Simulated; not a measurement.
{"formula": "Zr2S", "space_group": "P6_3/mmc", "property": "relaxed structure and formation energy", "method": {"name": "r²SCAN", "program": "dft", "known_error": "On compounds other than oxides and halides in our tests, it missed measured formation enthalpies by 0.06 eV per atom and volumes by 1.6% on average. Its competing phases and elements may have used any of our builds. Put on one zero, their energies agreed within 0.13 meV per atom in nine of ten, but about one magnetic run in fifty ended in another state."}, "notes": ["A learned potential took the relaxation's first steps, and DFT finished it. No distortion of lower symmetry was looked for, except any that an order of spins or orbitals brings, so the crystal may be unstable against one.", "The hull is built from a list of measured and predicted phases of these elements, in the same method. Most of those were relaxed by a learned potential and then loosely by DFT, which in a few left the potential's cell as it was.", "In our tests the cohesive energies of 22 transition metals missed by 0.4 eV per atom on average, and a compound carries its elements' errors in proportion.", "The states at the Fermi level are averaged over about 0.1 eV.", "The formation energy is relative to ω-Zr (lower in r²SCAN than its usual form) and orthorhombic S₈."], "structure": {"cell": {"a": 3.446, "c": 11.927}, "sites": [["Zr", "4f", "1/3", "2/3", 0.1029], ["S", "2b", 0, 0, 0.25]], "relaxed_in": "r²SCAN", "before_relaxation": {"source": "a calculated one from the Alexandria database", "space_group": "P6_3/mmc", "cell": {"a": 3.45, "c": 11.949}, "sites": [["Zr", "4f", "1/3", "2/3", 0.103], ["S", "2b", 0, 0, 0.25]]}}, "values": {"formation_energy_eV_per_atom": -1.228, "energy_above_hull_meV_per_atom": 21, "cohesive_energy_eV_per_atom": 6.01, "band_gap_eV": 0.0, "states_at_fermi_level_per_eV_per_atom": 0.36, "unenhanced_sommerfeld_coefficient_mJ_per_K2_per_mol_of_atoms": 0.86, "density_g_per_cm3": 5.81, "volume_Å3_per_atom": 20.44, "magnetic_order": "none", "dimensions_of_bonding": 3, "is_polar": false, "nearest_neighbours_Å": {"Zr–S": 2.65}, "neighbours": {"Zr": "3 S at 2.65 Å and 10 Zr (3 at 3.16, 6 at 3.45 and 1 at 3.51 Å)", "S": "6 Zr at 2.65 Å [SZr₆ trigonal prism]"}, "lowest_mixture_of_other_formulas": [{"formula": "Zr9S2", "space_group": "I4_1/amd", "share_of_atoms": 0.524, "formation_energy_eV_per_atom": -0.687, "structure_is_from": "the Materials Project"}, {"formula": "ZrS", "space_group": "P-6m2", "share_of_atoms": 0.476, "formation_energy_eV_per_atom": -1.859, "structure_is_by_analogy": true}], "energy_above_that_mixture_meV_per_atom": 17}, "notes_on_the_results": {"notes": ["Through its 3 S, Zr shares a face with 1 Zr, and corners with 12 Zr (Zr–S–Zr 81 to 136°).", "The crystal lies 21 meV per atom above another structure of this formula, one from the Materials Project in space group Pnnm. That structure has a formation energy of −1.250 eV per atom and 18.7 Å³ per atom, and is listed with 36 atoms in its primitive cell. On its own mesh of k-points, that structure's gap is zero in r²SCAN. The Materials Project or the COD lists a sample in that space group.", "The relaxed crystal is itself among the listed phases, one built by analogy with a form of Hf₂S.", "No lower state came from starting with parallel spins."]}, "run_times": {"relaxation_and_ground_state": ["The learned potential PET-MAD, first guess at the structure, which DFT may not use (6 atoms): 15 s on 4 vCPUs (Intel Xeon).", "r²SCAN single point, 5 runs (6 atoms): from 9 s (98 k-points, spin-polarised) to 14 s (980 k-points) on 4 vCPUs (AMD EPYC), summing to 55 s.", "r²SCAN relaxation (6 atoms, 363 k-points, 5 steps): 10 s on 4 vCPUs (AMD EPYC).", "r²SCAN relaxation (6 atoms, 980 k-points, 5 steps): 8 s on 16 vCPUs (AMD EPYC).", "r²SCAN single point with band energies (6 atoms, 576 k-points, bands at 180 k-points): 17 s on 4 vCPUs (AMD EPYC).", "Together these used 8.6 vCPU-minutes."]}}